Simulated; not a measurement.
{"formula": "La4O4Se3", "space_group": "Amm2", "property": "elastic stiffness", "method": {"name": "r²SCAN, from the stresses under strains of about 1% with the atoms relaxed, at 0 K", "program": "dft", "known_error": "In our tests of r²SCAN on semiconductors and insulators without moments, the bulk modulus was typically 6% from the measured one (167 crystals), and the shear modulus 4%, mostly too high (57)."}, "notes": ["The constants are the independent ones, in Voigt's notation, with x along a and y in the plane of a and b.", "The first three moduli are a polycrystal's, as Hill's means of Reuss's and Voigt's bounds, and they give the sound speeds and the Debye temperature. The hydrostatic bulk modulus is a single crystal's, in the limit of zero pressure. The minimum conductivity is Cahill's estimate of what vibrations alone would carry in the same solid fully disordered, at high temperature, and isn't the crystal's.", "An elastically stable crystal can still have unstable vibrations.", "The remaining notes are on the crystal's structure and ground state.", "The gap in r²SCAN is typically 20 to 30% too narrow, by our tests."], "caution": "Some of these results are doubtful; see the notes after them.", "values": {"bulk_modulus_GPa": 81.2, "shear_modulus_GPa": 31.5, "young_modulus_GPa": 83.7, "poisson_ratio": 0.33, "elastically_stable": true, "elastic_constants_GPa": {"C11": 146, "C12": 46.3, "C13": 46.8, "C22": 170, "C23": 60.3, "C33": 117, "C44": 46.6, "C55": 8.3, "C66": 47.2}, "density_g_per_cm3": 6.1, "hydrostatic_bulk_modulus_GPa": 80.2, "bulk_modulus_bounds_GPa": [80.2, 82.1], "shear_modulus_bounds_GPa": [24.0, 39.0], "universal_anisotropy_index": 3.2, "bulk_over_shear_modulus": 2.58, "young_moduli_along_x_y_z_GPa": [123, 135, 88.4], "linear_compressibilities_along_x_y_z_per_TPa": [4.24, 2.8, 5.42], "longitudinal_sound_speed_km_per_s": 4.49, "transverse_sound_speed_km_per_s": 2.27, "mean_sound_speed_km_per_s": 2.55, "debye_temperature_K": 274, "minimum_lattice_thermal_conductivity_W_per_m_K": 0.66}, "measured": ["Measured: density 6.1 g/cm³ (single crystal, X-ray diffraction).", "Measured: density 6.18 g/cm³ (X-ray density)."], "structure": {"cell": {"a": 8.57, "b": 4.107, "c": 13.242}, "sites": [["La", "2a", 0, 0, 0], ["La", "2b", 0.5, 0, 0.0174], ["La", "4c", 0.2368, 0, 0.6844], ["O", "2a", 0, 0, 0.5864], ["O", "2b", 0.5, 0, 0.6148], ["O", "4c", 0.2439, 0, 0.0892], ["Se", "2a", 0, 0, 0.3105], ["Se", "4c", 0.3549, 0, 0.3568]], "relaxed_in": "r²SCAN", "starting_structure": "a measured one from the Crystallography Open Database"}, "ground_state": {"method": "r²SCAN", "program": "dft", "energy_above_hull_meV_per_atom": 0, "magnetic_order": "none"}, "notes_on_the_results": {"notes": ["The crystal is so anisotropic that its polycrystal's shear modulus, and what follows from that, is only a rough guide."]}, "run_times": {"this_property": ["r²SCAN relaxation in a fixed cell for the elastic constants, 7 runs (11 atoms, 96 k-points): from 13 s (3 steps) to 30 s (6 steps) on 16 vCPUs, summing to 2.8 min."]}}